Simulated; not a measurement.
{"formula": "TmRhGe", "space_group": "Pnma", "property": "surface energy and work function", "of": {"face": "(0 0 1)", "termination": "Tm, with Ge at 0.68 Å beneath it as cut"}, "method": {"name": "r²SCAN on a slab", "program": "our DFT code", "known_error": "In our r²SCAN tests, work functions were 0.2 eV too low on average and up to 0.7 (37 faces of 16 crystals), and five elements' mean surface energies within 21% of measurement; compounds' are untested."}, "notes": ["The surface stress is rough: in our test on one face of a metal, it went from 0.8 to 1.9 N/m with the mesh and the thickness.", "The cut breaks 20.7 Tm–Rh (2.95 to 2.97 Å), 13.8 Tm–Ge (2.95 Å), 6.9 Rh–Ge (2.60 Å) and 6.9 Tm–Tm (3.50 Å) bonds per nm², for the two new faces together.", "The slab is bare and stoichiometric. A learned potential (PET-OMat) chose its cut and starting positions, from which r²SCAN relaxed it. A reconstruction may have been missed, and no other thickness was tried.", "The remaining notes are on the crystal's structure and ground state.", "Tm is calculated as trivalent, with its 4f electrons held in the core, so their moment and levels are left out. Its PAW file is pslibrary's, regenerated with an added f projector that was set by agreement with VASP."], "values": {"surface_energy_J_per_m2": 1.76, "work_function_eV": 2.87, "tensile_surface_stress_averaged_over_directions_N_per_m": 1.4, "outer_atoms_move_out_from_slab_middle_A": {"Tm": -0.23}}, "structure": {"cell": {"a": 6.81, "b": 4.248, "c": 7.477}, "sites": [["Tm", "4c", 0.0041, 0.25, 0.1968], ["Rh", "4c", 0.1555, 0.25, 0.5669], ["Ge", "4c", 0.2862, 0.25, 0.8939]], "relaxed_in": "r²SCAN", "starting_structure": "a calculated one from the Materials Project", "slab": {"atoms": 24, "thickness_A": 15.0, "surface_cell": {"a": 4.25, "b": 6.81, "gamma": 90.0}}}, "ground_state": {"method": "r²SCAN", "program": "our DFT code", "energy_above_hull_meV_per_atom": 0, "magnetic_order_without_4f_moments": "none"}, "run_times": {"this_property": ["The learned potential PET-OMat, first guess at the structure, which DFT may not use (12 atoms): 22 s on 4 vCPUs (Intel Xeon).", "The learned potential PET-OMat, screening and relaxations of candidate slabs, 3 runs (at most 112 atoms): from 39 s (1 face) to 3.0 min (14 faces) on 16 vCPUs, summing to 4.4 min.", "Our DFT code, r²SCAN relaxation in a fixed cell, 4 runs (cell with vacuum): from 40 s (24 atoms, 54 k-points, 5 steps) to 1.8 min (48 atoms, 27 k-points, 8 steps) on 16 vCPUs (AMD EPYC), summing to 4.7 min.", "Our DFT code, r²SCAN single point, 8 runs: from 21 s (12 atoms, 1,040 k-points) to 1.7 min (48 atoms, 52 k-points, cell with vacuum) on 16 vCPUs, summing to 6.5 min.", "Together these used 4.2 vCPU-hours.", "These runs were for 4 cuts of its faces together."]}}